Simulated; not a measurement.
{"formula": "Sr(AsF6)(BF4)", "space_group": "Pnma", "property": "band gap under pressure", "method": {"name": "r²SCAN, from cells of slightly less and more volume with the shape and atoms relaxed, at 0 K", "program": "dft", "known_error": "In our tests of r²SCAN on nine mostly stiff crystals without moments, the gap's dE/d ln V was on average 1.0 eV from the measured one and its dE/dP 7 meV per GPa, though a soft crystal's error per GPa can be many times that."}, "notes": ["The remaining notes are on the crystal's structure and ground state.", "The gap of a halide in r²SCAN is typically 25 to 35% too narrow, by our tests."], "caution": "Some of these results are doubtful; see the notes after them.", "structure": {"cell": {"a": 10.193, "b": 6.051, "c": 11.498}, "sites": [["Sr", "4c", 0.2354, 0.25, 0.1131], ["B", "4c", 0.3616, 0.25, 0.4288], ["As", "4c", 0.4819, 0.25, 0.8043], ["F", "4c", -0.0016, 0.25, 0.0688], ["F", "4c", 0.0781, 0.25, 0.8174], ["F", "4c", 0.3198, 0.25, 0.3129], ["F", "4c", 0.386, 0.25, 0.9293], ["F", "8d", 0.0799, 0.0454, 0.6326], ["F", "8d", 0.1193, 0.5463, 0.245], ["F", "8d", 0.1868, 0.5627, 0.9854]], "relaxed_in": "r²SCAN", "starting_structure": "a guess, made by putting other elements into another crystal's structure, and relaxing or resizing it with learned potentials"}, "values": {"gap_slope_with_pressure_meV_per_GPa": 20.2, "gap_slope_with_log_volume_eV": -0.82, "least_direct_gap_slope_with_log_volume_eV": -0.82, "hydrostatic_bulk_modulus_GPa": 40.8}, "ground_state": {"method": "r²SCAN", "program": "dft", "energy_above_hull_meV_per_atom": 0, "band_gap_eV": 6.42, "magnetic_order": "none"}, "notes_on_the_results": {"notes": ["With 2% less and more volume (steps of 0.02 in ln V), and the shape and atoms relaxed, the pressure changes by +0.84 and −0.79 GPa, which is a bulk modulus of 40.8 GPa. Each 1% of volume changes a by 0.43%, b by 0.29% and c by 0.28%.", "The r²SCAN gap changes by +17 meV when squeezed and by −16 meV when stretched, so dE/d ln V is −0.82 eV and dE/dP is 20.2 meV per GPa.", "The gap stays direct, so the least direct gap has nearly the same slope.", "Its elastic constants didn't settle whether the structure is mechanically stable, and these results are for it with its symmetry kept.", "A slope of under 1 eV in the volume is within the method's error, so even its sign is unsure."]}, "run_times": {"this_property": ["r²SCAN relaxation in a fixed cell, 6 runs (52 atoms, 60 k-points): from 43 s (2 steps) to 70 s (4 steps) on 16 vCPUs (Intel Xeon), summing to 6.1 min.", "r²SCAN single point with band energies, 3 runs (52 atoms, 16 k-points, bands at 68 k-points): 46 to 63 s each on 16 vCPUs (Intel Xeon), summing to 2.6 min.", "Together these used 2.3 vCPU-hours."]}}